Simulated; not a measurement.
{"formula": "Rb3Li2NpCl9", "space_group": "P-3m1", "property": "effective masses", "method": {"name": "r²SCAN+rVV10 without spin–orbit coupling or phonons, as the bare bands' conductivity masses, averaged over each edge's carriers at 300 K", "program": "The DFT code and BoltzTraP2 26.3.1"}, "notes": ["A carrier's mass is the harmonic mean over directions.", "The distance to the next band is the least at one k-point, among the states within 0.1 eV of the edge.", "A density-of-states mass is that of one band with both spins which would hold as many carriers.", "The moments are held in their order, which a real crystal may have lost at 300 K. Another order, even of nearly the same energy, can halve or double a heavy mass.", "In reality an actinide's 5f bands are much changed by spin–orbit coupling and by correlation, which are left out, so the figures for any edge that is made of them are only a rough guide.", "The remaining notes are on the crystal's structure and ground state.", "A partly filled 5f shell has several states in r²SCAN, and a calculation can end in one that is up to 0.1 eV per atom above the lowest, with another gap and another ranking of the magnetic orders.", "The ground state's moments on neptunium are the spins alone, without the orbital moments that spin–orbit coupling brings. The real moments on neptunium, and their order, may be quite different, or they may vanish.", "r²SCAN puts the filled 5f levels of neptunium too high and the empty ones too low, so the real gap may be much wider than r²SCAN's, as it was by 1.5 to 2 eV in our tests of three dioxides.", "With spin–orbit coupling a gap in r²SCAN+rVV10 is usually too narrow, so it needn't be nearer the real one than the gap without.", "r²SCAN+rVV10 can choose the wrong magnetic order, or give one to a crystal that really has none."], "caution": "Some of these results are doubtful; see the notes after them.", "structure": {"cell": {"a": 7.203, "c": 9.03}, "sites": [["Rb", "1a", 0, 0, 0], ["Rb", "2d", "1/3", "2/3", 0.2897], ["Li", "2d", "1/3", "2/3", 0.8845], ["Np", "1b", 0, 0, 0.5], ["Cl", "3e", 0.5, 0, 0], ["Cl", "6i", 0.1695, 0.8305, 0.6662]], "relaxed_in": "r²SCAN+rVV10", "starting_structure": "a calculated one from the Alexandria database"}, "values": {"electron_mass_mₑ": 7.5, "electron_masses_by_direction_mₑ": {"in the ab plane": 5.5, "along c": 30}, "electron_density_of_states_mass_mₑ": 6.9, "effective_density_of_conduction_states_at_300_K_per_cm3": 4.6e+20, "conduction_bottom_at": "M", "distance_to_the_next_conduction_band_of_its_spin_eV": 0.0, "distance_to_the_conduction_bottom_of_the_other_spin_eV": 0.5, "hole_mass_mₑ": 11, "hole_masses_by_direction_mₑ": {"in the ab plane": 8.4, "along c": 23}, "hole_density_of_states_mass_mₑ": 4.6, "effective_density_of_valence_states_at_300_K_per_cm3": 2.5e+20, "valence_top_at": "Γ", "distance_to_the_next_valence_band_of_its_spin_eV": 0.0, "distance_to_the_valence_top_of_the_other_spin_eV": 0.17}, "ground_state": {"method": "r²SCAN+rVV10", "program": "dft", "energy_above_hull_meV_per_atom": 19, "magnetic_order": "ferromagnetic", "kind_of_order_is_decided_in_this_method": false}, "notes_on_the_results": {"notes": ["The gap of these bands, 1.72 eV, is well under HSE06's, 3.04, so their edges may be other states than the real ones, or have other shapes.", "The remaining notes are on the crystal's structure and ground state.", "The magnetic order is undecided, since the lowest states are too close to rank with confidence. The spins lie 7.2 Å or more apart and hardly couple, so they would be paramagnetic at all but the lowest temperatures.", "The gap depends on the order: in r²SCAN+rVV10 and on the same k-points, another state, with opposed spins and no net moment, has a gap that is 0.10 eV wider."], "on_the_method": {"known_error": "We have no test on magnets or on bands as narrow as its electrons' and holes', whose masses depend strongly on the functional, and whose real carriers often hop as small polarons."}}, "run_times": {"this_property": ["r²SCAN+rVV10 single point with band energies, 5 runs (15 atoms, 144 k-points, spin-polarised): from 44 s (bands at 24 k-points) to 2.5 min (bands at 320 k-points) on 16 vCPUs (Intel Xeon), summing to 7.8 min.", "BoltzTraP2, band interpolation and Boltzmann transport (15 atoms, 14 bands, 234 irreducible k-points): 6 s on 4 vCPUs (AMD EPYC).", "Together these used 2.1 vCPU-hours."]}}